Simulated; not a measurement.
{"formula": "Fe2As3Te", "space_group": "Pm", "property": "band gap", "method": {"name": "HSE06, without phonons or spin–orbit coupling", "program": "dft", "known_error": "In our tests HSE06 left no gap in two magnets that are measured to have one of about 1 eV or more."}, "notes": ["The calculation keeps the crystal's symmetry, so it could miss a gap that needs orbitals or charges to order, or atoms to pair.", "The remaining notes are on the crystal's structure and ground state.", "r²SCAN can give a metal moments that are too large, or that the real one lacks, and can choose the wrong order."], "values": {"band_gap_eV": 0.0}, "structure": {"cell": {"a": 5.226, "b": 3.201, "c": 6.077, "beta": 90.53}, "sites": [["Fe", "1a", 0, 0, 0], ["Fe", "1b", 0.4832, 0.5, 0.5137], ["As", "1a", 0.1732, 0, 0.3742], ["As", "1a", 0.8028, 0, 0.6398], ["As", "1b", 0.2836, 0.5, 0.8532], ["Te", "1b", 0.67, 0.5, 0.14]], "relaxed_in": "r²SCAN", "starting_structure": "a calculated one from the Open Quantum Materials Database"}, "ground_state": {"method": "r²SCAN", "program": "dft", "energy_above_hull_meV_per_atom": 51, "band_gap_eV": 0.0, "band_gap_with_spin_orbit_eV": 0.0, "magnetic_order": "ferrimagnetic"}, "notes_on_the_results": {"notes": ["Neither spin has a gap at the Fermi level in HSE06.", "The remaining notes are on the crystal's structure and ground state.", "Its opposed Fe moments are equal, as in an antiferromagnet, and it counts as ferrimagnetic only because no symmetry relates their sites."]}, "run_times": {"this_property": ["HSE06 single point with band energies, 2 runs (6 atoms, 180 k-points, bands at 12 k-points, spin-polarised): 44 to 49 s each on 16 vCPUs.", "PBEsol+U single point, 6 runs (6 atoms, 45 k-points, spin-polarised): 7 to 16 s each on 4 vCPUs (Intel Xeon), summing to 67 s.", "PBEsol+U search for the lowest filling of the orbitals (6 atoms, 45 k-points, spin-polarised, light settings): 63 s on 4 vCPUs (Intel Xeon).", "Together these used 33 vCPU-minutes."]}}